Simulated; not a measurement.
{"formula": "Sr7Ge3", "space_group": "P6_3mc", "property": "band gap under pressure", "method": {"name": "r²SCAN, from cells of slightly less and more volume with the shape and atoms relaxed, at 0 K", "program": "dft", "known_error": "In our tests of r²SCAN on nine mostly stiff crystals without moments, the gap's dE/d ln V was on average 1.0 eV from the measured one and its dE/dP 7 meV per GPa, though a soft crystal's error per GPa can be many times that."}, "caution": "Some of these results are doubtful; see the notes after them.", "structure": {"cell": {"a": 11.089, "c": 7.206}, "sites": [["Sr", "2b", "1/3", "2/3", 0], ["Sr", "6c", 0.1308, 0.8692, 0.2493], ["Sr", "6c", 0.4603, 0.5397, 0.5694], ["Ge", "6c", 0.1838, 0.8162, 0.823]], "relaxed_in": "r²SCAN", "starting_structure": "a calculated one from the Open Quantum Materials Database"}, "values": {"gap_slope_with_pressure_meV_per_GPa": -32.1, "gap_slope_with_log_volume_eV": 0.72, "least_direct_gap_slope_with_log_volume_eV": -0.38, "hydrostatic_bulk_modulus_GPa": 22.5}, "ground_state": {"method": "r²SCAN", "program": "dft", "energy_above_hull_meV_per_atom": 61, "band_gap_eV": 0.35, "magnetic_order": "none"}, "notes_on_the_results": {"notes": ["With 1% less and more volume (steps of 0.01 in ln V), and the shape and atoms relaxed, the pressure changes by +0.23 and −0.22 GPa, which is a bulk modulus of 22.5 GPa. Each 1% of volume changes a by 0.21% and c by 0.59%.", "The r²SCAN gap changes by −7 meV when squeezed and by +7 meV when stretched, so dE/d ln V is 0.72 eV and dE/dP is −32.1 meV per GPa.", "The least direct gap changes by +4 meV when squeezed and by −4 meV when stretched, so its dE/d ln V is −0.38 eV and its dE/dP is 16.8 meV per GPa.", "A slope of under 1 eV in the volume is within the method's error, so even its sign is unsure.", "The remaining notes are on the crystal's structure and ground state.", "In r²SCAN, a gap as narrow as this crystal's is often half the real one, or less."]}, "run_times": {"this_property": ["r²SCAN relaxation in a fixed cell, 5 runs (20 atoms, 80 k-points): from 15 s (1 step) to 63 s (4 steps) on 16 vCPUs (Intel Xeon), summing to 3.0 min.", "r²SCAN single point with band energies, 3 runs (20 atoms, 45 k-points, bands at 18 k-points): 23 to 45 s each on 16 vCPUs (Intel Xeon), summing to 1.8 min.", "Together these used 77 vCPU-minutes."]}}